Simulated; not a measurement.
{"formula": "Y2RhSbO7", "space_group": "Imma", "property": "Mössbauer parameters", "of": {"nucleus": "121Sb"}, "method": {"name": "r²SCAN", "program": "dft", "known_error": "In our tests its isomer shifts missed 16 measured ones by 0.5 mm/s on average, and its quadrupole couplings missed 83 measured ones of various elements, three of them Sb's, by 10% in the median."}, "notes": ["The parameters are for atoms at rest. Velocities are for the γ ray of 37.13 keV. The coupling is eQVzz, for the ground level's tabulated quadrupole moment Q of −543 mb (Stone, IAEA, INDC(NDS)-0833, 2021).", "The isomer shift is against InSb, from the density at the nucleus by a straight line that is fitted to the measured shifts of 16 sites. In our tests that line put InSb itself at +0.47 mm/s, and not at zero. How well it ranks similar crystals hasn't been tested.", "Spin–orbit coupling is left out, which can move the gradients at and beside Sb. In our tests it moved some heavy elements' by next to nothing, and Bi's in Bi₂Se₃ by over half.", "The remaining notes are on the crystal's structure and ground state.", "In our tests on compounds of Rh, Ir, Pd, Pt or Au with oxygen or a halogen, the gap in r²SCAN was typically 30 to 50% narrower than HSE06's, which may itself be too wide."], "values": {"sites": {"Sb": {"isomer_shift_mm_per_s": 7.44, "quadrupole_coupling_mm_per_s": -5.18, "Vzz_1e21_V_per_m2": 11.8, "asymmetry": 0.38, "Vzz_axis": "along b"}}}, "structure": {"cell": {"a": 7.197, "b": 7.319, "c": 10.195}, "sites": [["Y", "4a", 0, 0, 0], ["Y", "4c", 0.25, 0.25, 0.25], ["Rh", "4d", 0.25, 0.25, 0.75], ["Sb", "4b", 0, 0, 0.5], ["O", "4e", 0, 0.25, 0.1286], ["O", "4e", 0, 0.25, 0.4232], ["O", "4e", 0, 0.25, 0.8486], ["O", "16j", 0.2056, 0.0332, 0.6261]], "relaxed_in": "r²SCAN", "starting_structure": "a guess, made by putting other elements into another crystal's structure, and relaxing or resizing it with learned potentials"}, "ground_state": {"method": "r²SCAN", "program": "dft", "energy_above_hull_meV_per_atom": 0, "magnetic_order": "none"}, "notes_on_the_results": {"notes": ["By Löwdin's projections, Sb's valence shell holds 1.00 s and 1.76 p electrons, of which the p orbital along the axis of Vzz holds 0.58 electrons, and the two across it 0.59 each on average. These counts move charge from anions to cations, so they compare only between sites with like neighbours, and to about 0.03 electron. In our tests an imbalance of under 0.2 electron followed the gradient poorly. In a few test crystals an s electron was worth about −19 mm/s of shift, and a p electron +1."]}, "run_times": {"this_property": ["r²SCAN single point with electric field gradients (22 atoms, 144 k-points): 16 s on 4 vCPUs (AMD EPYC).", "r²SCAN single point (22 atoms, 144 k-points): 29 s on 4 vCPUs (AMD EPYC).", "Together these used 3.0 vCPU-minutes."]}}